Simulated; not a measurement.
{"formula": "Si", "space_group": "P6_3/mmc", "property": "surface energy and band edges", "of": {"face": "(1 0 -1 1)", "terminations": ["Si, with Si at 0.61 Å beneath it as cut", "Si, with Si at 1.35 Å beneath it as cut"]}, "method": {"name": "r²SCAN on a slab, with HSE06 for the band edges that are marked so", "program": "dft", "known_error": "We haven't tested such a face's values against measurement."}, "notes": ["The surface stress is rough: in our test on one face of a metal, it went from 0.8 to 1.9 N/m with the mesh and the thickness.", "The cut breaks 10.9 Si–Si (2.35 to 2.37 Å) bonds per nm², for the two new faces together.", "The slab's two sides differ, so its energy and stress are their means, and any pair of numbers is in the order of the terminations.", "The slab is bare and stoichiometric. A learned potential (PET-OMat) chose its cut and starting positions, from which r²SCAN relaxed it, with its middle held. A reconstruction may have been missed."], "caution": "Some of these results are doubtful; see the notes after them.", "structure": {"cell": {"a": 3.833, "c": 6.341}, "sites": [["Si", "4f", "1/3", "2/3", 0.0631]], "relaxed_in": "r²SCAN", "starting_structure": "a calculated one from the Materials Project", "slab": {"atoms": 56, "thickness_A": 20.6, "surface_cell": {"a": 3.83, "b": 14.31, "gamma": 90.0}}}, "values": {"mean_surface_energy_J_per_m2": 1.59, "ionisation_energy_eV": null, "electron_affinity_eV": null, "mean_tensile_surface_stress_averaged_over_directions_N_per_m": 0.8, "outer_atoms_move_out_from_slab_middle_A": [{"Si": {"least": -0.76, "greatest": -0.52}}, {"Si": -0.45}]}, "measured": ["Measured on Si (Fd-3m): surface energy 1.24 J/m² (single crystal, solid-vapour).", "Measured on Si (Fd-3m): surface energy 1.24 J/m².", "Measured on Si (Fd-3m): surface energy 1.23 J/m² ({111} implied)."], "ground_state": {"method": "r²SCAN", "program": "dft", "energy_above_hull_meV_per_atom": 13, "magnetic_order": "none"}, "notes_on_the_results": {"notes": ["Once relaxed, the slab seems to have an electric field inside, which tilts its levels from one face to the other. So its levels are unreliable, and aren't given as values.", "Relaxing forms new Si–Si bonds of 2.50 Å in place of severed ones, and doubles the face's cell.", "It moves Si atoms by up to 1.6 Å, so the values are of a face that has rearranged, and may no longer end as it was cut.", "The slab has no gap, because its faces have states of their own or charge passes between them. Moments or a larger reconstruction could open a gap and lower the energy.", "The remaining notes are on the crystal's structure and ground state.", "Another structure of this formula, a measured one (COD 4104917) in space group Fd-3m, lies 13 meV per atom below the crystal.", "At its size, the gap in r²SCAN is typically 20 to 40% too narrow, by our tests, and can be under half the real one."]}, "run_times": {"this_property": ["The learned potential PET-OMat, first guess at the structure, which DFT may not use (4 atoms): 10 s on 4 vCPUs (AMD EPYC).", "The learned potential PET-OMat, screening and relaxations of candidate slabs, 3 runs (at most 128 atoms): from 15 s (1 face) to 3.1 min (12 faces) on 16 vCPUs (AMD EPYC), summing to 4.2 min.", "r²SCAN relaxation in a fixed cell, 7 runs (cell with vacuum): from 7 s (12 atoms, 100 k-points, 4 steps) to 88 s (56 atoms, 30 k-points, 6 steps) on 16 vCPUs, summing to 3.6 min.", "r²SCAN relaxation in a fixed cell, 2 runs (8 atoms, cell with vacuum): 7 s (36 k-points, 4 steps) and 10 s (100 k-points, 3 steps) on 4 vCPUs (AMD EPYC).", "r²SCAN single point, 7 runs (cell with vacuum): from 12 s (20 atoms, 135 k-points) to 81 s (56 atoms, 60 k-points) on 16 vCPUs, summing to 5.2 min.", "r²SCAN single point, 8 runs: from 5 s (8 atoms, 36 k-points, cell with vacuum) to 39 s (8 atoms, 1,380 k-points) on 4 vCPUs (AMD EPYC), summing to 1.9 min.", "HSE06 single point with band energies (4 atoms, 245 k-points, bands at 2 k-points): 7 s on 16 vCPUs (AMD EPYC).", "r²SCAN single point with band energies, 2 runs (4 atoms, bands at 1 k-point): 4 s (245 k-points) and 6 s (320 k-points) on 4 vCPUs (AMD EPYC).", "HSE06 single point, 3 runs (cell with vacuum): from 15 s (8 atoms, 36 k-points) to 5.2 min (40 atoms, 12 k-points) on 16 vCPUs (AMD EPYC), summing to 7.7 min.", "Together these used 5.7 vCPU-hours.", "These runs were for 3 cuts of its faces together."]}}